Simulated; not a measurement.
{"formula": "NiPt", "space_group": "P-6m2", "property": "a calculation that gave no result", "of": {"calculation": "magnetocrystalline anisotropy", "settings": {"functional": "r2SCAN", "self-consistent": false}}, "method": {"name": "magnetocrystalline anisotropy, for the crystal as relaxed in r²SCAN", "program": "dft"}, "notes": ["The remaining notes are on the crystal's structure and ground state.", "r²SCAN can give a metal moments that are too large, or that the real one lacks, and can choose the wrong order."], "caution": "The crystal's structure or ground state is in some doubt; see the notes after the results.", "structure": {"cell": {"a": 2.72, "c": 4.159}, "sites": [["Ni", "1a", 0, 0, 0], ["Pt", "1d", "1/3", "2/3", 0.5]], "relaxed_in": "r²SCAN", "starting_structure": "a calculated one from the Open Quantum Materials Database"}, "ground_state": {"method": "r²SCAN", "program": "dft", "energy_above_hull_meV_per_atom": 103, "magnetic_order": "ferromagnetic"}, "notes_on_the_results": {"notes": ["The anisotropy is not settled, since the finest k-mesh gives K = 0.40 MJ/m³, but only to within about 0.96. Spin–orbit coupling is added to the collinear state by second variation. In r²SCAN the spin moments within atomic spheres are Ni 0.94, Pt 0.28 μB. The net spin moment gives μ₀M = 0.50 T. The finest k-mesh has 47,628 points, with 29 empty bands and a smearing of 0.1 eV.", "The remaining notes are on the crystal's structure and ground state.", "The crystal lies 103 meV per atom above another structure of this formula, one from the Materials Project in space group P4/mmm."]}, "run_times": {"this_calculation": ["r²SCAN single point with force-theorem magnetic anisotropy, 2 runs (2 atoms, 1,764 k-points, spin-polarised): 41 s and 1.9 min (14,112-point k-mesh for the non-self-consistent bands) on 4 vCPUs (Intel Xeon).", "r²SCAN single point with force-theorem magnetic anisotropy (2 atoms, 1,764 k-points, 47,628-point k-mesh for the non-self-consistent bands, spin-polarised): 52 s on 16 vCPUs (Intel Xeon).", "pymatgen, Ewald sums of magnetic dipoles: 1 s on 4 vCPUs (Intel Xeon).", "Together these used 24 vCPU-minutes."]}}